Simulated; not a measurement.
{"formula": "Y2CuSi2", "space_group": "C2/m", "property": "Bader charges", "method": {"name": "r²SCAN, with Bader's analysis of the density", "program": "our DFT code", "known_error": "In our tests on over 100 crystals, our DFT code's and VASP's mean charges of an element differed by 0.01 e in the median, and by about 0.3 e at most, in perchlorates, where our DFT code's match a calculation with all the electrons."}, "notes": ["Sites are numbered by element in the order of the structure's list, and are given only where an element's atoms differ by 0.05 e or more.", "A Bader charge is not an oxidation state: in a salt it's usually smaller, and in an alloy it also counts how the atoms share the space.", "Our own script averages the atoms' charges, and gives any maximum of the density on a bond between two like atoms of a non-metal or metalloid to those atoms.", "Electrons between the atoms, as in an electride, count as an atom's unless the density has a maximum there.", "The remaining notes are on the crystal's structure and ground state.", "r²SCAN can give a metal moments that are too large, or that the real one lacks, and can choose the wrong order."], "caution": "The crystal's structure or ground state is in some doubt; see the notes after the results.", "values": {"mean_charges_e": {"Y": 1.55, "Cu": -0.53, "Si": -1.28}, "charges_of_unlike_sites_e": {"Y1": 1.61, "Y2": 1.49, "Si1": -0.95, "Si2": -1.62}, "mean_basin_volumes_Å3": {"Y": 16.2, "Cu": 16.4, "Si": 24.0}}, "structure": {"cell": {"a": 10.374, "b": 4.198, "c": 10.133, "beta": 118.64}, "sites": [["Y", "4i", 0.0092, 0, 0.3276], ["Y", "4i", 0.1898, 0, 0.1016], ["Cu", "4i", 0.2727, 0, 0.6428], ["Si", "4i", 0.3613, 0, 0.4359], ["Si", "4i", 0.4909, 0, 0.1174]], "relaxed_in": "r²SCAN", "starting_structure": "a calculated one from the Alexandria database"}, "ground_state": {"method": "r²SCAN", "program": "our DFT code", "energy_above_hull_meV_per_atom": 44, "magnetic_order": "ferromagnetic", "kind_of_order_is_decided_in_this_method": false}, "notes_on_the_results": {"notes": ["The remaining notes are on the crystal's structure and ground state.", "The magnetic order is undecided, since the lowest states are too close to rank with confidence."]}, "run_times": {"this_property": ["Our DFT code, r²SCAN single point with Bader charges (10 atoms, 512 k-points, spin-polarised): 61 s on 16 vCPUs (AMD EPYC)."]}}